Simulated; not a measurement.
{"material": "amorphous Al₀.₉Ge₀.₁O₁.₅₅ on Ge", "family": "amorphous insulators on silicon, germanium and other cubic channels", "design": {"channel": "Ge", "host": "Al", "guest": "Ge", "share": 0.1, "nitrogen": 0}, "what": "one cell of amorphous Al₀.₉Ge₀.₁O₁.₅₅", "formula": "Al44Ge5O76", "method": "Quenched from the melt with the learned potential PET-MAD, which also gave the vibrations, and relaxed with its cell in r²SCAN (our DFT code). The gap with vibrations is from one snapshot, so its difference from the gap at rest is noisy. A gap is at Γ. It passes over one filled level for every 20 anions, and up to as many empty ones that are spread over fewer than ten atoms. Our DFT code is version 0.2.0, and VASP is version 6.6.1, in our patched build r10. PET-MAD gives forces in two ways, as the gradient of its energy and by a quicker direct prediction, which needn't agree with it. This cell was quenched with the gradient, and the glasses in the method's own check against measurements with the direct forces. The optical permittivity is from r²SCAN in VASP.", "check_against_measurements": {"summary": "This method failed its check, against internal photoemission from one group on 12 channels and photoemission from seven groups on silicon. Between channels, a change in the insulator's conduction edge over the channel's valence edge was 0.68 eV off (root mean square), where 0.5 was allowed and predicting no change gives 0.70. A change of insulator was 0.69 eV off for electrons, against 0.64, and 0.87 for holes, against 0.92. Without silica, both were about twice as far off as predicting no change. Against internal photoemission, the conduction edges of insulators other than silica lay 0.5 eV too low on silicon, on average, and 0.5 eV too high on germanium. Barriers for holes were 0.7 eV too high on average, and Al₂O₃'s and HfO₂'s on silicon 0.9 to 2.3 eV too high. Nine of the alloy channels weren't compared, SiGe among them. The channel's gap, which the barrier for electrons subtracts, is unchecked, as are the density, the permittivity and the bonds.", "properties": {}}, "caveats": ["By our own rule, a cell is partly crystallised if its cations' strongest Bragg peak is over half a perfect crystal's. Glassy ones have 0.15 to 0.4 of it, and some lie between.", "The hybrid's gaps of these glasses can miss those of real films by about 2 eV either way. Silica's is 9.9 eV against a measured 8.9 (Afanas'ev and Stesmans, 2000)."], "quench_ps": 13.8, "partly_crystallised": false, "density_g_cm3": 3.063, "optical_permittivity_zz": 2.659, "gap_ev": {"r2scan": 4.161, "hse06": 5.254, "dielectric_dependent_pbe0": 7.296, "dielectric_dependent_pbe0_with_vibrations": 7.16}, "cations": {"Al": {"anions_around": 4.386, "median_bond_angstrom": 1.797}, "Ge": {"anions_around": 4.0, "median_bond_angstrom": 1.735}}, "largest_force_left_ev_angstrom": 0.033, "structure_from_learned_potential": {"lattice_angstrom": [[11.461, 0.0, 0.0], [0.0, 11.461, 0.0], [0.0, 0.0, 11.461]], "sites_fractional": [["Al", 0.212, 0.533, 0.9749], ["O", 0.8174, 0.6895, 0.535], ["O", 0.5358, 0.3157, 0.9342], ["O", 0.69, 0.6737, 0.0958], ["Al", 0.6077, 0.4953, 0.4122], ["O", 0.3971, 0.0516, 0.6528], ["O", 0.1092, 0.7957, 0.8944], ["Al", 0.6675, 0.728, 0.5289], ["O", 0.9964, 0.1211, 0.8353], ["Ge", 0.0501, 0.2083, 0.7275], ["Al", 0.0313, 0.5867, 0.1698], ["O", 0.3705, 0.708, 0.3267], ["O", 0.4958, 0.5393, 0.0274], ["Al", 0.1588, 0.187, 0.3498], ["O", 0.5057, 0.4751, 0.7355], ["Al", 0.0489, 0.6848, 0.5177], ["O", 0.5478, 0.2343, 0.6857], ["O", 0.5432, 0.0713, 0.8664], ["O", 0.8426, 0.8793, 0.7458], ["O", 0.7106, 0.4193, 0.1266], ["O", 0.8079, 0.0879, 0.2095], ["Al", 0.0657, 0.4588, 0.7607], ["O", 0.3176, 0.4332, 0.9141], ["Ge", 0.6857, 0.1832, 0.2222], ["O", 0.9421, 0.2937, 0.6653], ["Al", 0.8291, 0.7268, 0.1382], ["O", 0.1837, 0.9484, 0.5763], ["O", 0.1305, 0.5715, 0.8484], ["Al", 0.6186, 0.541, 0.1214], ["O", 0.1765, 0.9001, 0.3503], ["Al", 0.8948, 0.1724, 0.9391], ["Al", 0.5195, 0.711, 0.2851], ["O", 0.5593, 0.9683, 0.0789], ["Al", 0.8587, 0.9674, 0.1174], ["Al", 0.8198, 0.9038, 0.8912], ["O", 0.4255, 0.9576, 0.2782], ["Al", 0.9909, 0.7263, 0.969], ["Al", 0.903, 0.0471, 0.3293], ["O", 0.91, 0.6043, 0.048], ["O", 0.2755, 0.8565, 0.1694], ["Al", 0.8053, 0.4116, 0.2505], ["Al", 0.6842, 0.3346, 0.9766], ["Al", 0.3812, 0.8155, 0.8229], ["O", 0.9779, 0.9602, 0.2191], ["O", 0.4846, 0.7059, 0.8719], ["Al", 0.1343, 0.9514, 0.206], ["O", 0.8936, 0.8337, 0.0197], ["Al", 0.8665, 0.7373, 0.6981], ["O", 0.6238, 0.7826, 0.3765], ["Al", 0.4484, 0.0866, 0.3603], ["O", 0.2707, 0.7657, 0.724], ["O", 0.7862, 0.2657, 0.8737], ["O", 0.4963, 0.7663, 0.134], ["O", 0.4922, 0.8667, 0.7311], ["Ge", 0.2353, 0.4088, 0.5454], ["O", 0.1443, 0.4908, 0.6341], ["Al", 0.6046, 0.7833, 0.8021], ["O", 0.5435, 0.3765, 0.4816], ["Al", 0.5326, 0.1087, 0.0144], ["O", 0.7062, 0.4838, 0.9139], ["O", 0.1497, 0.5587, 0.2854], ["O", 0.1913, 0.245, 0.026], ["Al", 0.4754, 0.4471, 0.898], ["O", 0.2839, 0.6599, 0.0135], ["Al", 0.2614, 0.611, 0.3779], ["O", 0.8887, 0.6817, 0.8477], ["Al", 0.8649, 0.6161, 0.3993], ["Al", 0.2302, 0.1047, 0.0737], ["O", 0.1417, 0.3316, 0.4501], ["O", 0.3038, 0.1314, 0.4287], ["O", 0.7567, 0.5085, 0.3665], ["O", 0.6537, 0.1981, 0.0703], ["O", 0.6783, 0.8419, 0.9217], ["O", 0.997, 0.5543, 0.4499], ["O", 0.3291, 0.1856, 0.8329], ["O", 0.3196, 0.4955, 0.4541], ["O", 0.8334, 0.0342, 0.9767], ["O", 0.6379, 0.8698, 0.5739], ["O", 0.7531, 0.8644, 0.1706], ["O", 0.9476, 0.2565, 0.0527], ["O", 0.037, 0.0859, 0.4067], ["Ge", 0.49, 0.3578, 0.6205], ["Al", 0.0728, 0.3211, 0.1042], ["O", 0.3491, 0.8641, 0.9631], ["Al", 0.6355, 0.8344, 0.0753], ["Al", 0.2648, 0.0845, 0.576], ["Al", 0.4934, 0.9365, 0.5874], ["O", 0.0234, 0.6999, 0.6698], ["O", 0.2017, 0.6997, 0.4948], ["O", 0.1551, 0.1696, 0.63], ["Al", 0.4094, 0.9336, 0.1157], ["Al", 0.8273, 0.3534, 0.7494], ["O", 0.1266, 0.3252, 0.8089], ["O", 0.7312, 0.4279, 0.6628], ["O", 0.545, 0.1661, 0.2744], ["O", 0.7977, 0.9934, 0.4179], ["O", 0.7614, 0.2807, 0.3087], ["O", 0.558, 0.5607, 0.2725], ["O", 0.1938, 0.0972, 0.2245], ["O", 0.1489, 0.973, 0.0477], ["O", 0.9041, 0.6759, 0.2611], ["Al", 0.6388, 0.5412, 0.6793], ["Al", 0.2508, 0.2947, 0.8936], ["O", 0.1103, 0.471, 0.0699], ["O", 0.3844, 0.8612, 0.5], ["Al", 0.204, 0.8139, 0.0282], ["O", 0.1046, 0.3008, 0.2542], ["Al", 0.1342, 0.7076, 0.7753], ["O", 0.0855, 0.7205, 0.0978], ["Al", 0.263, 0.8148, 0.5762], ["Al", 0.8429, 0.5498, 0.9145], ["Al", 0.4326, 0.6813, 0.016], ["Al", 0.0782, 0.9407, 0.4614], ["O", 0.5434, 0.0289, 0.4672], ["O", 0.9234, 0.4585, 0.8184], ["O", 0.5935, 0.594, 0.5326], ["O", 0.3391, 0.327, 0.623], ["O", 0.6864, 0.6846, 0.7169], ["Al", 0.3217, 0.8576, 0.3304], ["O", 0.9516, 0.4542, 0.2392], ["Ge", 0.4575, 0.1435, 0.7689], ["O", 0.9948, 0.8191, 0.4735], ["Al", 0.0694, 0.4324, 0.3447], ["Al", 0.6644, 0.9354, 0.4336], ["O", 0.3821, 0.0861, 0.066]]}, "structure_after_r2scan": {"lattice_angstrom": [[11.463, -0.155, -0.058], [-0.155, 11.602, -0.115], [-0.058, -0.115, 11.279]], "sites_fractional": [["Al", 0.2116, 0.5309, 0.9754], ["O", 0.8164, 0.6905, 0.5384], ["O", 0.5326, 0.3161, 0.932], ["O", 0.6903, 0.6744, 0.0946], ["Al", 0.6039, 0.4955, 0.4082], ["O", 0.3994, 0.0542, 0.6548], ["O", 0.1103, 0.7914, 0.8952], ["Al", 0.6657, 0.7279, 0.5376], ["O", 0.986, 0.1215, 0.8258], ["Ge", 0.0429, 0.2075, 0.7188], ["Al", 0.0291, 0.5852, 0.1692], ["O", 0.3716, 0.7097, 0.3264], ["O", 0.4959, 0.539, 0.0238], ["Al", 0.1585, 0.1906, 0.3519], ["O", 0.5037, 0.4731, 0.7342], ["Al", 0.0518, 0.6879, 0.5133], ["O", 0.5482, 0.237, 0.6833], ["O", 0.5448, 0.076, 0.8673], ["O", 0.8495, 0.8766, 0.7447], ["O", 0.7069, 0.4191, 0.1255], ["O", 0.8098, 0.0867, 0.2141], ["Al", 0.0642, 0.4554, 0.7586], ["O", 0.3146, 0.4312, 0.9136], ["Ge", 0.6901, 0.1817, 0.2238], ["O", 0.9368, 0.2918, 0.656], ["Al", 0.8295, 0.7292, 0.1394], ["O", 0.1868, 0.9502, 0.5828], ["O", 0.1292, 0.5693, 0.8493], ["Al", 0.6204, 0.5411, 0.118], ["O", 0.1799, 0.9055, 0.3538], ["Al", 0.8873, 0.1718, 0.9328], ["Al", 0.5203, 0.7096, 0.2862], ["O", 0.5586, 0.9658, 0.0796], ["Al", 0.8614, 0.9684, 0.1184], ["Al", 0.8239, 0.9011, 0.8909], ["O", 0.427, 0.9591, 0.2809], ["Al", 0.9905, 0.7241, 0.9687], ["Al", 0.9045, 0.0457, 0.335], ["O", 0.9091, 0.6038, 0.0455], ["O", 0.2745, 0.8563, 0.1725], ["Al", 0.8038, 0.4124, 0.2493], ["Al", 0.6818, 0.3335, 0.9732], ["Al", 0.381, 0.8177, 0.8266], ["O", 0.9798, 0.9619, 0.2218], ["O", 0.4826, 0.7109, 0.8738], ["Al", 0.1367, 0.9546, 0.209], ["O", 0.8967, 0.8326, 0.0196], ["Al", 0.876, 0.7388, 0.6938], ["O", 0.6254, 0.782, 0.3802], ["Al", 0.4528, 0.0874, 0.3655], ["O", 0.2716, 0.7647, 0.7252], ["O", 0.7806, 0.2639, 0.8668], ["O", 0.4981, 0.7649, 0.1353], ["O", 0.4899, 0.8706, 0.7346], ["Ge", 0.2394, 0.4126, 0.5463], ["O", 0.1472, 0.4906, 0.6354], ["Al", 0.6015, 0.7864, 0.8004], ["O", 0.5411, 0.3744, 0.4742], ["Al", 0.5337, 0.1041, 0.0189], ["O", 0.7057, 0.4812, 0.9118], ["O", 0.15, 0.5565, 0.2867], ["O", 0.1889, 0.2414, 0.025], ["Al", 0.4723, 0.4438, 0.8958], ["O", 0.285, 0.6584, 0.0151], ["Al", 0.2644, 0.612, 0.3788], ["O", 0.8884, 0.678, 0.8422], ["Al", 0.8622, 0.6163, 0.4007], ["Al", 0.2312, 0.1048, 0.0735], ["O", 0.1441, 0.3345, 0.4489], ["O", 0.3092, 0.1339, 0.4328], ["O", 0.7536, 0.5087, 0.3648], ["O", 0.656, 0.1974, 0.0695], ["O", 0.6806, 0.843, 0.9212], ["O", 0.9938, 0.5565, 0.4508], ["O", 0.3283, 0.1879, 0.8316], ["O", 0.3236, 0.5016, 0.4573], ["O", 0.8356, 0.032, 0.9767], ["O", 0.6374, 0.8702, 0.5805], ["O", 0.7556, 0.8655, 0.1713], ["O", 0.9429, 0.2576, 0.0472], ["O", 0.0401, 0.0857, 0.4118], ["Ge", 0.4908, 0.3558, 0.616], ["Al", 0.071, 0.3184, 0.1008], ["O", 0.3469, 0.8663, 0.9669], ["Al", 0.6353, 0.8349, 0.076], ["Al", 0.2668, 0.0881, 0.5798], ["Al", 0.4948, 0.94, 0.5912], ["O", 0.0281, 0.6994, 0.6675], ["O", 0.2037, 0.703, 0.4928], ["O", 0.1521, 0.1689, 0.6264], ["Al", 0.4075, 0.9342, 0.1171], ["Al", 0.8226, 0.351, 0.7412], ["O", 0.1218, 0.3235, 0.8063], ["O", 0.727, 0.4295, 0.659], ["O", 0.5494, 0.1639, 0.2755], ["O", 0.8021, 0.9904, 0.426], ["O", 0.7669, 0.2826, 0.3093], ["O", 0.5556, 0.5612, 0.2693], ["O", 0.195, 0.1012, 0.2262], ["O", 0.1505, 0.9712, 0.049], ["O", 0.9027, 0.6758, 0.2624], ["Al", 0.6364, 0.5409, 0.6792], ["Al", 0.2464, 0.2929, 0.8913], ["O", 0.109, 0.4675, 0.0687], ["O", 0.3843, 0.8641, 0.5009], ["Al", 0.204, 0.8121, 0.0307], ["O", 0.0979, 0.2987, 0.2532], ["Al", 0.1376, 0.7022, 0.7757], ["O", 0.0858, 0.7177, 0.0996], ["Al", 0.2635, 0.8191, 0.579], ["Al", 0.8425, 0.5478, 0.9089], ["Al", 0.4341, 0.6771, 0.017], ["Al", 0.081, 0.9427, 0.4652], ["O", 0.5494, 0.0282, 0.471], ["O", 0.9215, 0.4553, 0.8136], ["O", 0.5912, 0.5925, 0.5304], ["O", 0.3392, 0.3268, 0.6205], ["O", 0.676, 0.6863, 0.7141], ["Al", 0.3236, 0.8583, 0.334], ["O", 0.9499, 0.4558, 0.2379], ["Ge", 0.4596, 0.1496, 0.7725], ["O", 0.9976, 0.82, 0.4748], ["Al", 0.0679, 0.4315, 0.3435], ["Al", 0.6671, 0.9333, 0.4394], ["O", 0.383, 0.0848, 0.068]]}, "run_times": ["r²SCAN and HSE06 on the channel's crystal in our DFT code (8 atoms): 44 s on 16 vCPUs (Intel Xeon).", "melt and quench of the insulator on the channel with PET-MAD, 10 runs (257 atoms): 983 to 1,612 s each on 16 vCPUs (AMD EPYC).", "r²SCAN relaxation of the stack in our DFT code, 10 runs (257 atoms): 194 to 451 s each on 16 vCPUs (AMD EPYC, Intel Xeon).", "melt, quench and vibrations of the glass with PET-MAD, on its energy's gradient, 6 runs (125 atoms): 3,855 to 4,158 s each on 4 vCPUs (AMD EPYC).", "r²SCAN relaxation of the glass in our DFT code, 6 runs (125 atoms): 83 to 126 s each on 16 vCPUs (AMD EPYC).", "levels of the glass in our DFT code, once with HSE06 and twice with dielectric-dependent PBE0, 6 runs (125 atoms): 163 to 224 s each on 16 vCPUs (AMD EPYC)."]}